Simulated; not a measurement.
{"formula": "Ti8AlC4", "space_group": "I4/m", "property": "optical response and colour of a metal", "method": {"name": "r²SCAN", "program": "dft", "known_error": "In our tests on 21 metals, its reflectance near 633 nm missed the measured one by 4 percentage points in the median, but by 19 to 28 in copper, TiN and AuAl₂, and in an earlier test by 38 in VN."}, "notes": ["The spectrum is that of independent particles, without local fields or spin–orbit coupling. The free electrons' damping isn't calculated, but taken as 0.1 eV. The transitions between bands are smeared by 0.1 eV, and their lifetimes, which would smooth peaks and dips, are left out.", "A reflectance is a flat surface's at normal incidence, and the colour is that of its mirror reflection in daylight. They and ε are means over polarisations. The film is free-standing and has that mean ε, and the sunlight is AM1.5G. The sphere is far smaller than the wavelength, and a value for a range is a mean over photon energy.", "The lowest plasmon is taken as the first energy at which ε₁ rises through zero with an ε₂ under 2, or under 5 if that zero is sharp. The strongest peak of energy loss can lie far higher. Over 8 eV ε₁ often grazes zero, so the plasmon can be many eV wide, and another zero could have counted. Its energy hasn't been tested against measurement."], "structure": {"cell": {"a": 10.59, "c": 3.114}, "sites": [["Ti", "8h", 0.0417, 0.3416, 0], ["Ti", "8h", 0.3113, 0.3517, 0], ["Al", "2a", 0, 0, 0], ["C", "8h", 0.1548, 0.6764, 0]], "relaxed_in": "r²SCAN", "starting_structure": "a calculated one from the Alexandria database"}, "values": {"unscreened_plasma_energy_of_free_electrons_eV": 2.7, "least_unscreened_plasma_energy_over_polarisations_eV": 2.04, "polarisation_of_plasmon_and_onset": "along c", "lowest_plasmon_eV": 15.88, "interband_onset_eV": null, "reflectance_percent": {"450 nm": 42, "550 nm": 46, "633 nm": 47, "650 nm": 47}, "permittivity_at_633_nm": {"ε1": 4.7, "ε2": 17}, "interband_ε2": {"0.5 eV": 45, "0.75 eV": 36, "1 eV": 31, "1.25 eV": 20, "1.5 eV": 19, "2 eV": 16, "3 eV": 15, "5 eV": 9.4}, "colour_CIELAB": {"L*": 73, "a*": -1, "b*": 3, "C*": 3}, "sunlight_absorbed_by_an_opaque_piece_percent": 50, "daylight_through_a_10_nm_film_percent": 28, "width_of_hyperbolic_range_eV": 0.0, "absorption_of_a_small_sphere_in_water_um2_per_um3": {"400 to 700 nm": 14, "700 to 1350 nm": 6.3}, "mean_interband_ε2_from_800_to_2500_nm": 28}, "ground_state": {"method": "r²SCAN", "program": "dft", "energy_above_hull_meV_per_atom": 34, "magnetic_order": "none"}, "notes_on_the_results": {"notes": ["The free electrons' plasma energy is 2.70 eV (2.0 across c and 3.7 along c). The plasmon is given for light polarised along c, where the crystal conducts best. That polarisation's ε₁ first rises through zero at 1.22 eV, but with an ε₂ of 18 that is too damped to count as a plasmon. The lowest zero that is sharp, or has little loss, is the plasmon at 15.88 eV.", "Up to 8 eV, the mean ε₂ of the transitions between bands has a local peak of 12 at 5.5 eV. For light polarised along c, the ε₂ of the transitions between bands is already over 1 at 0.3 eV, the lowest energy that is looked at, so no onset is given. A clear window, in which it stays under 1 just above the plasmon, is looked for only where the plasmon lies under 5 eV.", "At 633 nm, depending on the polarisation, it reflects 49% across c and 43% along c, a contrast of 6 points.", "The absorption of a small sphere of it in water has no strong, clear peak between 0.5 and 5 eV, but rises to 43 μm² per μm³ by 5 eV. The sphere's plasmon needs ε₁ near −3.5 and a small ε₂.", "From 5.52 eV to 6.13 eV, ε₁ is negative for one polarisation and positive for another, and that is the widest of several such stretches. But to count as hyperbolic it has to be larger in size than ε₂ in both, and no such range is 0.05 eV wide. Within that stretch it comes nearest at 5.78 eV, where ε is −2.3 + 11i across c and 2.2 + 11i along c."]}, "run_times": {"this_property": ["r²SCAN single point with independent-particle optics (13 atoms, 324 k-points, 95 empty bands): 14 min on 4 vCPUs (AMD EPYC 9R45)."]}}